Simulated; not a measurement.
{"formula": "BaCaMg2In4", "space_group": "R-3m", "property": "relaxed structure and formation energy", "method": {"name": "r²SCAN", "program": "dft", "known_error": "On alloys and other crystals with few anions or none in our tests, it missed measured formation enthalpies by 0.05 eV per atom and volumes by 1.5% on average. Its competing phases and elements may have used any of our builds. Put on one zero, their energies agreed within 0.13 meV per atom in nine of ten, but about one magnetic run in fifty ended in another state."}, "notes": ["A learned potential took the relaxation's first steps, and DFT finished it. No distortion of lower symmetry was looked for, except any that an order of spins or orbitals brings, so the crystal may be unstable against one.", "The hull is built from a list of measured and predicted phases of these elements, in the same method. Most of those were relaxed by a learned potential and then loosely by DFT, which in a few left the potential's cell as it was.", "The states at the Fermi level are averaged over about 0.1 eV.", "A label such as In1 counts that element's sites, in the structure's order.", "The formation energy is relative to bcc Ba, fcc Ca, hcp Mg and tetragonal In.", "Our list of phases has no other structure of this formula, so none was compared."], "structure": {"cell": {"a": 4.993, "c": 32.792}, "sites": [["Ba", "3a", 0, 0, 0], ["Ca", "3b", 0, 0, 0.5], ["Mg", "6c", 0, 0, 0.2316], ["In", "6c", 0, 0, 0.1206], ["In", "6c", 0, 0, 0.4009]], "relaxed_in": "r²SCAN", "before_relaxation": {"source": "a calculated one from the Alexandria database", "space_group": "R-3m", "cell": {"a": 5.075, "c": 31.981}, "sites": [["Ba", "3a", 0, 0, 0], ["Ca", "3b", 0, 0, 0.5], ["Mg", "6c", 0, 0, 0.2335], ["In", "6c", 0, 0, 0.1215], ["In", "6c", 0, 0, 0.3984]]}}, "values": {"formation_energy_eV_per_atom": -0.403, "energy_above_hull_meV_per_atom": 83, "cohesive_energy_eV_per_atom": 2.55, "band_gap_eV": 0.0, "states_at_fermi_level_per_eV_per_atom": 0.28, "unenhanced_sommerfeld_coefficient_mJ_per_K2_per_mol_of_atoms": 0.67, "density_g_per_cm3": 4.82, "volume_Å3_per_atom": 29.5, "magnetic_order": "none", "dimensions_of_bonding": 3, "is_polar": false, "nearest_neighbours_Å": {"Mg–In": 2.95, "Ca–In": 3.25, "Ba–In": 3.64}, "neighbours": {"Ba": "8 In (6 at 3.64 and 2 at 3.96 Å)", "Ca": "8 In at 3.25 Å and 6 Mg at 3.58 Å", "Mg": "7 In (3 at 2.95, 3 at 3.09 and 1 at 3.64 Å) and 3 Ca at 3.58 Å", "In1": "4 Mg (3 at 2.95 and 1 at 3.64 Å), 3 Ca at 3.25 Å, 3 In at 3.37 Å and 1 Ba at 3.96 Å", "In2": "3 Mg at 3.09 Å, 1 Ca at 3.25 Å, 3 In at 3.37 Å and 3 Ba at 3.64 Å"}, "lowest_mixture_of_other_formulas": [{"formula": "BaMg2In2", "space_group": "I4/mmm", "share_of_atoms": 0.625, "formation_energy_eV_per_atom": -0.421, "structure_is_from": "the Materials Project"}, {"formula": "CaIn2", "space_group": "P6_3/mmc", "share_of_atoms": 0.375, "formation_energy_eV_per_atom": -0.594, "structure_is_from": "the Materials Project"}], "energy_above_that_mixture_meV_per_atom": 83}, "notes_on_the_results": {"notes": ["No moments survive from a start with parallel spins.", "Its electrons could fill whole bands, but these overlap the next by at least 0.72 eV."]}, "run_times": {"relaxation_and_ground_state": ["The learned potential PET-MAD, first guess at the structure, which DFT may not use (8 atoms): 12 s on 4 vCPUs (Intel Xeon).", "r²SCAN single point, 4 runs (8 atoms): from 10 s (196 k-points, light settings) to 16 s (196 k-points, spin-polarised, light settings) on 4 vCPUs (AMD EPYC), summing to 51 s.", "r²SCAN relaxation (8 atoms, 200 k-points, 5 steps): 9 s on 16 vCPUs (AMD EPYC).", "r²SCAN single point with band energies (8 atoms, 242 k-points, bands at 104 k-points): 10 s on 16 vCPUs (AMD EPYC).", "Together these used 9.3 vCPU-minutes."]}}